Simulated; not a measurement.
{"formula": "Ga2SnO4", "space_group": "Ama2", "property": "Seebeck coefficient against doping and temperature", "of": {"carriers": "electrons"}, "method": {"name": "Boltzmann equation at a constant relaxation time, on r²SCAN's bands with spin–orbit coupling", "program": "The DFT code and BoltzTraP2 26.3.1", "known_error": "In our only tests with gaps over 1 eV in r²SCAN, on three oxides and TiCoSb, whose gaps reach 2.2 eV, it fell short of all 14 measured coefficients, typically by a third. Our checks add no k-points between the lines that a note describes, so a value can occasionally be off by several times what they show, above all where many bands cross near an edge, as in a supercell."}, "notes": ["Each mass is that of one parabolic band with as many electrons and the same conductivity or Seebeck coefficient.", "The values without an axis are for grains of all orientations side by side.", "While one sign of carrier conducts, the coefficient depends on how the relaxation time changes with energy, and not on its length. The second set of values has scattering in proportion to the density of states, which in doped crystals missed measurements by more, nearly always falling short, and sometimes had the wrong sign.", "The highest power factor is sought among the dopings of 10¹⁷ to 10²¹ per cm³ that give the coefficient the carriers' own sign, and leave the Fermi level within 0.5 eV of the gap.", "Doping only moves the Fermi level in the static crystal's bands, which is crude at 10²¹ per cm³. Phonon drag and polarons are left out, and whether the crystal can be so doped or so heated isn't calculated.", "The remaining notes are on the crystal's structure and ground state.", "The gap in r²SCAN is typically 20 to 30% too narrow, by our tests."], "values": {"net_doping_per_cm3": [1e+18, 1e+19, 1e+20, 1e+21], "seebeck_coefficient_microvolt_per_K": {"300 K": [-574, -380, -210, -79], "600 K": [-697, -499, -306, -130], "900 K": [-746, -548, -351, -162]}, "seebeck_coefficient_with_scattering_by_density_of_states_microvolt_per_K": {"300 K": [-451, -258, -101, -42], "600 K": [-591, -394, -209, -75], "900 K": [-667, -469, -276, -112]}, "seebeck_coefficient_by_axis_microvolt_per_K": {"a": {"300 K": [-616, -421, -239, -86], "600 K": [-720, -522, -325, -141], "900 K": [-762, -564, -366, -173]}, "b": {"300 K": [-537, -343, -175, -68], "600 K": [-668, -471, -280, -122], "900 K": [-734, -536, -340, -162]}, "c": {"300 K": [-581, -387, -216, -78], "600 K": [-697, -499, -304, -122], "900 K": [-738, -540, -342, -148]}}, "conductivity_over_relaxation_time_1e18_per_ohm_m_s": {"300 K": [0.029, 0.29, 2.8, 24], "600 K": [0.024, 0.24, 2.4, 21], "900 K": [0.02, 0.2, 2.0, 18]}, "conductivity_over_relaxation_time_by_axis_1e18_per_ohm_m_s": {"a": {"300 K": [0.024, 0.24, 2.6, 28], "600 K": [0.026, 0.26, 2.6, 25], "900 K": [0.024, 0.24, 2.4, 22]}, "b": {"300 K": [0.032, 0.32, 2.7, 16], "600 K": [0.02, 0.2, 1.9, 14], "900 K": [0.015, 0.15, 1.5, 12]}, "c": {"300 K": [0.032, 0.32, 3.1, 28], "600 K": [0.027, 0.27, 2.7, 23], "900 K": [0.022, 0.22, 2.2, 19]}}, "fermi_level_above_the_conduction_band_bottom_eV": {"300 K": [-0.09, -0.03, 0.04, 0.16], "600 K": [-0.27, -0.15, -0.02, 0.13], "900 K": [-0.47, -0.29, -0.11, 0.1]}, "conductivity_mass_in_electron_masses": {"300 K": [0.96, 0.96, 1.0, 1.2], "600 K": [1.2, 1.2, 1.2, 1.4], "900 K": [1.4, 1.4, 1.4, 1.6]}, "seebeck_mass_in_electron_masses": {"300 K": [1.9, 1.9, 2.3, 2.7], "600 K": [2.4, 2.4, 2.5, 2.5], "900 K": [2.4, 2.4, 2.4, 2.3]}, "highest_power_factor_over_relaxation_time_1e10_W_per_m_K2_s": {"300 K": 17, "600 K": 37, "900 K": 47}, "doping_at_that_power_factor_per_cm3": {"300 K": 5e+20, "600 K": 7e+20, "900 K": 8e+20}, "seebeck_coefficient_at_that_power_factor_microvolt_per_K": {"300 K": -119, "600 K": -160, "900 K": -177}, "gap_of_these_bands_eV": 3.47}, "structure": {"cell": {"a": 8.456, "b": 9.568, "c": 5.162}, "sites": [["Ga", "8c", 0.0514, 0.1704, 0], ["Sn", "4b", 0.25, 0.0469, 0.4752], ["O", "4a", 0, 0, 0.1324], ["O", "4b", 0.25, 0.1855, 0.158], ["O", "8c", 0.07, 0.1895, 0.647]], "relaxed_in": "r²SCAN", "starting_structure": "a calculated one, made by putting other elements into a structure from the Materials Project or the Crystallography Open Database and relaxing it with the learned potential PET-OMat"}, "ground_state": {"method": "r²SCAN", "program": "dft", "energy_above_hull_meV_per_atom": 69, "magnetic_order": "none"}, "notes_on_the_results": {"notes": ["The bands have a gap of 3.47 eV, against a gap of 3.49 eV without spin–orbit coupling.", "Within 0.3 eV of their bottom, the conduction bands have minima at Γ (one valley), at the zone-boundary point k = (0, 0.5, 0.5) (2 valleys, 0.04 eV higher), at a point near k = (0, 0.83, 0) (2 valleys, in one spin–orbit branch, 0.08 eV higher) and at the zone-boundary point k = (0, 1, 0) (one valley, in one spin–orbit branch, 0.10 eV higher). Here k is in the reciprocal axes of the conventional cell. Valleys with a barrier of under 15 meV between them count as one. Where the coupling parts the spins, a valley that is named for a point may lie beside it. Where two bands cross, the interpolation can make the crossing look like a valley.", "The sums count the calculated bands' states within 1.2 eV of the band edges, with BoltzTraP2's limit on the Fermi function's argument (fd._FD_XMAX) set to 60. For the second set, our script finds the mean squared velocity at each energy in bins of 0.005 meV, on up to eight randomly shifted k-meshes.", "BoltzTraP2 interpolated the bands from 600 k-points that symmetry leaves distinct, and misses further points near the edges by about 1 meV. The crystal's lattice planes lie up to 8.5 Å apart, so each k-point near a band edge was put on a line of 12 across the zone, at right angles to those planes. As a check, the sums were repeated with lines of half as many, and with a Fourier series that is smoother from one line to the next, each time with other random shifts. That changes the given tables of Seebeck coefficients and conductivities by 2% or less, with a coefficient's size taken as at least 86 μV/K and at most 500."]}, "run_times": {"this_property": ["r²SCAN+SOC single point with band energies, 3 runs (14 atoms, 48 k-points): from 18 s (bands at 36 k-points) to 53 s (bands at 175 k-points) on 16 vCPUs (AMD EPYC), summing to 93 s.", "r²SCAN+SOC single point with band energies, 2 runs (14 atoms, 48 k-points): 68 s (bands at 191 k-points) and 2.8 min (bands at 192 k-points) on 16 vCPUs (Intel Xeon).", "BoltzTraP2, band interpolation and Boltzmann transport, 3 runs (14 atoms, 8 bands): from 18 s (361 irreducible k-points) to 22 s (600 irreducible k-points) on 4 vCPUs (AMD EPYC), summing to 59 s.", "BoltzTraP2, band interpolation and search for valleys (14 atoms, 8 bands, 223 irreducible k-points): 4 s on 4 vCPUs (AMD EPYC).", "Together these used 92 vCPU-minutes."]}}